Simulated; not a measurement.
{"material": "amorphous SiO₂/largely crystalline HfO₂ with an oxide layer of 75% Al and 25% Ge", "family": "dipole layers between amorphous silica and largely crystalline hafnia", "design": {"dopant": "Ge", "codopant": "Al", "share": 75}, "added_cations_1e14_per_cm2": {"Al": 5.44, "Ge": 1.81}, "method": "Learned potentials made this structure. NEP89 quenched the two films, and PET-MAD relaxed them, and then, with every mass set to 25 u, melted the middle of the stack at 5000 K, held it at 3200 K for 4.5 ps, cooled it to 1400 K in 9 ps and then to 100 K, and relaxed it. r²SCAN at 500 eV (PAW, Γ point, dipole correction) then relaxed it for up to 12 steps, towards 0.12 eV/Å. Atoms tagged 0 stayed where the potentials put them, and those tagged 2 moved as one body. The undoped stacks' and crystalline oxides' values were calculated beforehand in the DFT code, with the same PAW files. A threshold shift is the vacuum step of a blank, which is the same stack with a layer of HfO₂, less this stack's.", "check_against_measurements": "This method missed its check: for six elements, differences between mean shifts were 0.32 V off, where 0.25 was allowed and predicting no change gives 0.44. That supports a large change's direction, and not its size. The other quantities are unchecked. Measured with Al alone, in other stacks: +40 mV for each 10¹⁴/cm² (Suarez-Segovia et al., IEEE Electron Device Letters), and +0.12 V for 0.56 nm of its oxide (Zheng et al., IEEE Transactions on Electron Devices, 2022). No measured shift was compared for Ge.", "limits": "There is no silicon channel, gate metal or fixed charge, and the layer was put at the interface by hand. The potentials have no explicit long-range electrostatics. PET-MAD's energies favour large dipoles more than r²SCAN's do, so it probably exaggerates differences between layers. The slab's free faces can set its gap. The melt's height is fixed by an assumed volume for each oxide, which the added thickness mostly repeats.", "note": "This is one small glass. Its step scatters from glass to glass by 0.6 to 1.2 V, depending on the layer, so only the mean of many is a prediction. A state's shares are as the DFT code divides it among the atoms, and another division would give other shares.", "zero_of_the_shifts": "The blank only adds HfO₂ to HfO₂, which should shift nothing, yet its vacuum step lies 0.26 ± 0.05 V from that of the stack with no layer, for an unknown cause. So the zero of these shifts is unsure by about that much, and those from the blank were mostly more negative than the measured ones.", "threshold_shift_of_all_cells_V": {"mean": 0.224, "standard_error": 0.083, "cells": 125, "mean_from_the_stack_with_no_layer": 0.476}, "r2SCAN": {"vacuum_step_hafnia_less_silica_eV": -1.801, "slab_gap_eV": 4.035, "highest_filled_state_shares": {"O": 0.95, "Si": 0.01, "Hf": 0.03, "Al": 0.02, "Ge": 0.0}, "lowest_empty_state_shares": {"O": 0.58, "Si": 0.03, "Hf": 0.12, "Al": 0.04, "Ge": 0.23}, "threshold_shift_V": 0.276, "largest_force_left_eV_per_angstrom": 0.084, "dopants": {"Al": {"effective_coordination_number": 3.95, "oxygen_bond_angstrom": 1.791, "share_of_its_oxygens_on_Si": 0.57, "share_of_its_oxygens_on_Hf": 0.43}, "Ge": {"effective_coordination_number": 4.17, "oxygen_bond_angstrom": 1.787, "share_of_its_oxygens_on_Si": 0.5, "share_of_its_oxygens_on_Hf": 0.38}}, "Si_O_Si_bridges": 40, "oxygens_on_one_Si": 16, "O_O_bonds": 0}, "structure_from_the_learned_potentials": {"cell_angstrom": [10.5, 10.5, 29.0], "elements": "O Si Si O O O Si O O O O Si O Si Si O Si Si O O O Si Si O O O O O O O O O Si O O O Si Si O O O Si O O O O Si O Si O Si O O O O Si O O Si Si O O Si Si O O Si O Si O O O Hf O O Hf O O Hf O O O Hf Hf Hf O O Hf O O Hf O O Hf O O O Hf O O O O O O Hf Hf O O O O O O O O O O O Hf Hf O O O O O O Hf Hf O O Hf O O Hf Hf Hf O O O O Hf O Hf Hf Hf O Al Ge O O Al Ge O Al O O O O O O O Al O Al O Al", "tags": "110111100111101011111011101101111001010000000011000001100111110010010000122122112221122122111222111111122111211212221221112122122211222221111221111111111111111111111", "positions_angstrom": [[1.227, 2.146, 9.488], [1.701, 8.247, 9.602], [0.545, 3.571, 8.983], [2.228, 1.345, 11.61], [0.195, 4.676, 10.125], [7.553, 7.371, 16.36], [5.494, 5.436, 16.14], [4.433, 6.752, 5.396], [5.133, 9.379, 5.892], [7.518, 10.117, 9.823], [4.838, 5.459, 9.609], [10.133, 6.137, 10.67], [0.107, 1.65, 15.474], [8.955, 9.348, 7.032], [3.192, 1.307, 12.91], [5.259, 4.156, 5.452], [5.978, 8.078, 14.478], [10.369, 0.169, 14.798], [5.401, 8.203, 12.934], [6.862, 4.604, 16.076], [9.296, 5.447, 14.844], [8.358, 6.497, 8.286], [5.134, 9.63, 12.23], [9.725, 6.004, 12.211], [4.07, 4.684, 16.083], [4.256, 7.725, 7.833], [8.806, 6.498, 9.814], [0.523, 7.496, 10.431], [6.817, 6.023, 8.21], [4.522, 2.231, 12.951], [0.994, 9.543, 14.716], [7.305, 2.692, 12.28], [5.984, 0.17, 9.617], [9.848, 2.943, 8.008], [9.446, 10.3, 8.246], [6.495, 0.085, 12.638], [4.066, 5.213, 5.83], [1.323, 0.754, 10.423], [5.896, 3.523, 7.862], [5.955, 1.586, 5.937], [10.474, 4.151, 5.719], [6.244, 3.152, 6.316], [1.408, 8.662, 8.069], [2.59, 8.597, 5.829], [10.284, 9.016, 6.107], [8.441, 7.936, 7.606], [10.38, 5.477, 13.622], [8.52, 1.949, 9.973], [6.064, 0.06, 6.55], [7.864, 3.404, 6.13], [1.165, 8.214, 6.536], [2.559, 4.74, 5.382], [1.379, 4.453, 7.885], [5.948, 1.685, 10.214], [3.831, 10.276, 12.927], [1.242, 4.994, 6.334], [0.971, 6.608, 6.365], [2.756, 6.979, 9.607], [7.225, 2.626, 10.675], [8.959, 0.411, 9.67], [5.092, 9.71, 10.608], [7.049, 4.118, 10.093], [9.262, 3.897, 6.794], [3.867, 6.323, 8.623], [2.039, 9.762, 10.157], [5.434, 0.229, 8.05], [4.122, 8.143, 6.235], [10.266, 0.267, 10.63], [6.134, 4.733, 8.923], [9.126, 5.378, 7.436], [7.634, 10.082, 6.393], [3.843, 5.244, 7.429], [3.766, 2.218, 18.066], [5.566, 7.664, 21.801], [5.565, 10.387, 21.608], [0.324, 7.507, 18.357], [9.066, 7.663, 21.8], [7.318, 5.177, 23.562], [2.095, 4.744, 19.553], [8.982, 3.597, 17.379], [9.068, 10.387, 21.608], [0.315, 2.737, 23.612], [9.066, 3.884, 23.189], [9.138, 4.807, 19.502], [7.486, 2.226, 18.225], [3.815, 5.178, 23.563], [9.064, 2.413, 21.8], [3.668, 7.575, 18.229], [3.815, 7.986, 23.615], [7.315, 2.736, 23.618], [9.15, 10.279, 19.525], [0.321, 0.925, 20.079], [6.378, 0.513, 17.678], [9.067, 9.134, 23.191], [0.316, 7.986, 23.614], [0.317, 10.428, 23.565], [0.274, 3.66, 19.336], [0.445, 2.538, 17.502], [5.5, 6.027, 17.766], [5.544, 6.625, 15.008], [1.056, 6.544, 13.979], [5.487, 8.52, 18.056], [3.753, 9.038, 19.675], [0.315, 5.178, 23.563], [2.066, 3.884, 23.189], [7.218, 7.529, 18.409], [3.803, 6.294, 19.839], [0.01, 7.631, 16.232], [7.316, 10.426, 23.565], [3.937, 1.009, 19.724], [7.347, 1.074, 19.94], [9.068, 5.137, 21.605], [3.839, 3.741, 19.828], [2.067, 10.386, 21.608], [5.566, 5.138, 21.606], [5.566, 2.413, 21.802], [7.333, 9.023, 19.781], [5.566, 3.884, 23.19], [7.315, 6.549, 22.089], [5.615, 3.133, 18.117], [1.171, 4.007, 15.913], [0.284, 6.207, 19.958], [2.066, 2.412, 21.8], [7.456, 3.715, 19.652], [3.816, 2.737, 23.615], [3.816, 1.297, 22.091], [5.558, 4.707, 19.492], [7.316, 7.985, 23.616], [2.065, 5.137, 21.606], [2.066, 9.133, 23.19], [9.281, 1.184, 18.051], [7.226, 6.216, 19.922], [0.315, 6.548, 22.088], [5.567, 9.134, 23.191], [0.314, 1.298, 22.09], [2.066, 7.664, 21.798], [3.816, 10.428, 23.566], [9.014, 8.707, 17.98], [1.82, 1.073, 17.963], [1.965, 10.214, 19.464], [1.935, 6.037, 17.982], [7.315, 1.298, 22.091], [3.815, 6.549, 22.088], [5.593, 10.077, 19.466], [4.194, 1.29, 16.411], [5.588, 0.37, 16.074], [7.799, 10.32, 13.963], [2.29, 3.527, 17.907], [0.255, 8.961, 19.754], [1.421, 7.825, 15.081], [8.926, 8.375, 16.144], [5.449, 9.294, 15.377], [2.419, 5.282, 16.31], [6.79, 1.128, 14.823], [9.031, 10.071, 15.687], [0.431, 3.984, 13.317], [2.245, 1.756, 14.102], [2.766, 7.09, 15.982], [1.962, 8.676, 18.003], [7.617, 8.562, 14.183], [8.543, 5.053, 16.334], [9.392, 0.35, 13.442], [1.062, 2.932, 14.502], [9.034, 6.068, 17.916], [6.15, 1.851, 13.212]]}, "structure_after_r2SCAN": {"cell_angstrom": [10.5, 10.5, 29.0], "elements": "O Si Si O O O Si O O O O Si O Si Si O Si Si O O O Si Si O O O O O O O O O Si O O O Si Si O O O Si O O O O Si O Si O Si O O O O Si O O Si Si O O Si Si O O Si O Si O O O Hf O O Hf O O Hf O O O Hf Hf Hf O O Hf O O Hf O O Hf O O O Hf O O O O O O Hf Hf O O O O O O O O O O O Hf Hf O O O O O O Hf Hf O O Hf O O Hf Hf Hf O O O O Hf O Hf Hf Hf O Al Ge O O Al Ge O Al O O O O O O O Al O Al O Al", "tags": "110111100111101011111011101101111001010000000011000001100111110010010000122122112221122122111222111111122111211212221221112122122211222221111221111111111111111111111", "positions_angstrom": [[1.206, 2.127, 9.432], [1.679, 8.24, 9.6], [0.545, 3.571, 8.983], [2.127, 1.399, 11.561], [0.208, 4.652, 10.151], [7.22, 7.003, 16.145], [5.078, 5.128, 15.869], [4.433, 6.752, 5.396], [5.133, 9.379, 5.892], [7.469, 10.066, 9.817], [4.841, 5.471, 9.61], [10.149, 6.108, 10.689], [-0.232, 1.221, 15.283], [8.955, 9.348, 7.032], [3.027, 1.184, 12.879], [5.259, 4.156, 5.452], [5.607, 7.78, 14.219], [10.024, -0.228, 14.58], [5.021, 7.989, 12.689], [6.446, 4.284, 15.774], [8.993, 5.128, 14.714], [8.358, 6.497, 8.286], [4.866, 9.465, 12.057], [9.867, 5.956, 12.281], [3.614, 4.454, 15.778], [4.256, 7.725, 7.833], [8.814, 6.453, 9.832], [0.515, 7.48, 10.454], [6.817, 6.023, 8.21], [4.358, 2.084, 13.008], [0.668, 9.158, 14.465], [7.174, 2.528, 12.294], [5.928, 0.109, 9.603], [9.848, 2.943, 8.008], [9.446, 10.3, 8.246], [6.223, -0.115, 12.522], [4.066, 5.213, 5.83], [1.255, 0.757, 10.382], [5.896, 3.523, 7.862], [5.955, 1.586, 5.937], [10.474, 4.151, 5.719], [6.244, 3.152, 6.316], [1.408, 8.662, 8.069], [2.59, 8.597, 5.829], [10.284, 9.016, 6.107], [8.441, 7.936, 7.606], [10.193, 5.084, 13.632], [8.407, 1.92, 9.93], [6.064, 0.06, 6.55], [7.864, 3.404, 6.13], [1.165, 8.214, 6.536], [2.559, 4.74, 5.382], [1.379, 4.453, 7.885], [5.846, 1.605, 10.242], [3.586, 10.136, 12.755], [1.242, 4.994, 6.334], [0.971, 6.608, 6.365], [2.739, 6.975, 9.598], [7.119, 2.558, 10.684], [8.896, 0.392, 9.658], [4.952, 9.6, 10.448], [6.969, 4.071, 10.137], [9.262, 3.897, 6.794], [3.867, 6.323, 8.623], [1.973, 9.764, 10.161], [5.434, 0.229, 8.05], [4.122, 8.143, 6.235], [10.2, 0.289, 10.627], [6.134, 4.733, 8.923], [9.126, 5.378, 7.436], [7.634, 10.082, 6.393], [3.843, 5.244, 7.429], [3.413, 1.802, 17.911], [5.199, 7.235, 21.608], [5.198, 9.958, 21.414], [-0.05, 7.102, 18.208], [8.698, 7.235, 21.606], [6.95, 4.749, 23.369], [1.746, 4.372, 19.317], [8.534, 3.215, 17.184], [8.701, 9.958, 21.415], [-0.052, 2.308, 23.419], [8.698, 3.456, 22.996], [8.742, 4.406, 19.303], [7.099, 1.837, 18.051], [3.448, 4.749, 23.369], [8.697, 1.984, 21.606], [3.31, 7.196, 17.972], [3.448, 7.557, 23.421], [6.948, 2.307, 23.424], [8.772, 9.88, 19.339], [-0.054, 0.536, 19.873], [5.974, 0.142, 17.514], [8.7, 8.705, 22.998], [-0.051, 7.557, 23.42], [-0.051, 10.0, 23.371], [-0.131, 3.276, 19.137], [0.084, 2.123, 17.374], [5.126, 5.657, 17.518], [5.173, 6.33, 14.745], [1.02, 5.866, 14.36], [5.128, 8.148, 17.841], [3.396, 8.641, 19.465], [-0.052, 4.75, 23.369], [1.699, 3.455, 22.996], [6.836, 7.135, 18.2], [3.404, 5.874, 19.59], [-0.286, 7.318, 16.072], [6.948, 9.998, 23.371], [3.573, 0.605, 19.568], [6.975, 0.659, 19.757], [8.7, 4.709, 21.412], [3.494, 3.345, 19.662], [1.699, 9.958, 21.414], [5.199, 4.709, 21.413], [5.199, 1.984, 21.608], [6.961, 8.604, 19.586], [5.199, 3.456, 22.996], [6.948, 6.12, 21.895], [5.244, 2.787, 17.888], [0.787, 3.573, 15.835], [-0.071, 5.789, 19.77], [1.699, 1.984, 21.606], [7.07, 3.302, 19.491], [3.449, 2.308, 23.422], [3.448, 0.869, 21.897], [5.177, 4.319, 19.28], [6.949, 7.557, 23.423], [1.698, 4.709, 21.413], [1.699, 8.705, 22.997], [8.888, 0.788, 17.867], [6.848, 5.812, 19.715], [-0.052, 6.119, 21.895], [5.2, 8.706, 22.998], [-0.053, 0.869, 21.896], [1.698, 7.236, 21.604], [3.448, 9.999, 23.372], [8.651, 8.319, 17.807], [1.455, 0.622, 17.762], [1.592, 9.796, 19.282], [1.513, 5.628, 17.675], [6.948, 0.87, 21.897], [3.448, 6.12, 21.895], [5.224, 9.665, 19.278], [3.836, 0.939, 16.222], [5.239, 0.044, 15.888], [7.459, 9.966, 13.825], [1.911, 3.048, 17.826], [-0.135, 8.553, 19.607], [1.19, 7.57, 15.054], [8.605, 7.987, 16.002], [5.128, 8.994, 15.151], [1.947, 5.081, 15.879], [6.538, 0.807, 14.744], [8.704, 9.653, 15.479], [0.111, 3.588, 13.223], [2.027, 1.473, 14.071], [2.604, 6.992, 15.926], [1.562, 8.277, 17.872], [7.24, 8.212, 13.933], [8.126, 4.677, 16.14], [9.047, -0.031, 13.25], [0.733, 2.524, 14.419], [8.654, 5.683, 17.718], [5.986, 1.662, 13.166]]}, "run_times": ["melt and quench of 2 cells with the learned potential PET-MAD, 64 runs (165 atoms): 2,256 to 6,742 s each on 4 vCPUs (AMD EPYC, Intel Xeon).", "r²SCAN relaxation, 128 runs (165 atoms): 96 to 715 s each on 16 vCPUs (AMD EPYC, Intel Xeon).", "HSE06 single point, 4 runs (165 atoms): 383 to 537 s each on 16 vCPUs (AMD EPYC)."]}